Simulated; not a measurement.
{"formula": "Ce6PaO12", "space_group": "R-3", "property": "electric field gradients and quadrupole couplings", "method": {"name": "r²SCAN+U (U = 1 eV on Ce)", "program": "dft", "known_error": "In our tests on 74 crystals, none a known magnet or with a U, 83 quadrupole couplings lay typically 10% from the measured ones, but small ones can be far off, and in four salts with nearly degenerate d orbitals Fe's Mössbauer splittings were mostly 1.6 to 3 times too large."}, "notes": ["The gradients are for atoms at rest. Vzz is the tensor's principal value of largest size. A coupling is the size of eQVzz/h, for the isotope's tabulated quadrupole moment Q (Stone, IAEA, INDC(NDS)-0833, 2021). A site's number counts its element's sites in the structure's order.", "Spin–orbit coupling is left out, which can move the gradients at and beside Ce and Pa. In our tests it moved some heavy elements' by next to nothing, and Bi's in Bi₂Se₃ by over half.", "The gradients are those of the magnetic state, whose order, uneven filling of the orbitals or slight distortion can give a site a gradient or an asymmetry that the structure's symmetry forbids. Where it makes a site's atoms differ, the largest is given. An NQR line leaves out the hyperfine field of that order, which would split it.", "The remaining notes are on the crystal's structure and ground state.", "Few compounds of Pa have been made, so a missing competing phase is likelier than usual.", "r²SCAN+U can choose the wrong magnetic order, or give one to a crystal that really has none."], "caution": "Some of these results are doubtful; see the notes after them.", "structure": {"cell": {"a": 10.377, "c": 9.755}, "sites": [["Ce", "18f", 0.0438, 0.2532, 0.6497], ["Pa", "3a", 0, 0, 0], ["O", "18f", 0.034, 0.2219, 0.3991], ["O", "18f", 0.0378, 0.2004, 0.8916]], "relaxed_in": "r²SCAN+U (U = 1 eV on Ce)", "starting_structure": "a calculated one from the Alexandria database"}, "values": {"sites": {"Ce": {"Vzz_1e21_V_per_m2": null}, "Pa": {"Vzz_1e21_V_per_m2": null}, "O1": {"Vzz_1e21_V_per_m2": 1.6, "asymmetry": 0.58, "Vzz_axis": "at 84° to its shortest bond (to Ce)", "isotope": "17O", "quadrupole_coupling_size_MHz": 0.988, "highest_NQR_line_MHz": 0.28}, "O2": {"Vzz_1e21_V_per_m2": -1.36, "asymmetry": 0.93, "Vzz_axis": "at 22° to its shortest bond (to Pa)", "isotope": "17O", "quadrupole_coupling_size_MHz": 0.843, "highest_NQR_line_MHz": 0.225}}}, "ground_state": {"method": "r²SCAN+U", "program": "dft", "energy_above_hull_meV_per_atom": 0, "magnetic_order": "ferromagnetic", "kind_of_order_is_decided_in_this_method": false}, "notes_on_the_results": {"notes": ["In 10²¹ V/m², Vzz comes out as −12.2 (asymmetry 0.64) at Ce and +72.5 (asymmetry 0.00) at Pa. That isn't given as a value, since the f shell may be partly filled, and this calculation can't be relied on for which of its orbitals are filled.", "By Löwdin's projections, O1's p orbital along the axis of Vzz holds 1.63 electrons, and the two across it 1.64 each on average; O2's p orbital along the axis of Vzz holds 1.61 electrons, and the two across it 1.63 each on average. These counts move charge from anions to cations, so they compare only between sites with like neighbours, and to about 0.03 electron. In our tests an imbalance of under 0.2 electron followed the gradient poorly.", "Where the asymmetry is near 1, Vzz's sign and axis say little.", "The remaining notes are on the crystal's structure and ground state.", "One compound that might be among its lowest competing phases, Ce₁₆O₂₇ (from the Materials Project, space group P1, with 86 atoms in its primitive cell), went uncalculated, so the energy above the hull may be too low.", "The magnetic order is undecided, since the lowest states are too close to rank with confidence.", "The electrons with a U may settle in several states, and this is the lowest that a search found in this cell.", "The ground state's Fermi level lies less than 0.1 eV below a gap of about 1.1 eV, with 1 hole between them for every 19 atoms.", "The crystal comes out as a metal with its U, which suits insulators: a U favours moments, and an order of charges or orbitals that would open a gap can be missed."]}, "run_times": {"this_property": ["r²SCAN+U single point with electric field gradients, 2 runs (19 atoms, spin-polarised): 70 s (320 k-points) and 2.8 min (800 k-points) on 16 vCPUs (AMD EPYC).", "r²SCAN+U single point (19 atoms, 320 k-points, spin-polarised): 2.9 min on 16 vCPUs (Intel Xeon).", "Together these used 1.8 vCPU-hours."]}}